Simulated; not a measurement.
{"formula": "Ba3Cr2ZrO9", "space_group": "C2", "property": "orbital make-up of the electronic states", "method": {"name": "r²SCAN+U (U = 1 eV on Cr), with Löwdin's projections of the states", "program": "our DFT code", "known_error": "In our tests on eleven compounds of Cr to Ni, VASP's U, which acts on other orbitals than our DFT code's, gave the d states 1 to 9 points more of the valence edge, in one made the lowest empty state another band's, and moved the d states' centre up by up to 0.4 eV and the anion's p down by up to 0.6 in the five where those were compared, while another choice of orbitals often changes a share by 10 to 60% of itself."}, "notes": ["Our DFT code projects the states on free atoms' orbitals, made orthogonal by Löwdin's method, and our own script averages over energy, so counts and shares are approximate.", "A shell's centre is the mean energy of the middle 80% of its filled states, over all its element's atoms, and its marks are the means around their 10% and 90% points. Its count includes its share of the bonds, so a formally empty shell has one too.", "What a shell has below the lowest energy that is counted, as in the 2s bands of N, O and F, is left out, so its count can be short.", "Energies are from the valence-band top, and states are counted down to −12 eV, or −17 for Ba 5p. A shell may have gaps between its marks, so its centre is a mean and needn't be a level. Weight in a distant band can pull a mark far out, and the centre too.", "The U lowers the filled states of the shell that it acts on and raises the empty ones, so these figures depend on its size.", "The shares of the highest filled and the lowest empty state are means over any states that are degenerate with them. Those within 0.3 eV can differ, since a flatter band nearby can outweigh that state.", "The rest of the states lies in shells that aren't named, such as most elements' outer s, or in no orbital, as between the atoms. Most metals' empty p shells aren't projected on, so their neighbours' counts and shares take in part of that weight.", "The empty d shell of Ba is projected on for the shares, and not for the counts.", "The d shell of Ba is wide enough to take in part of the neighbours' states, so its weight in the filled states can be too high.", "These states are calculated without spin–orbit coupling, which would split Ba 5p.", "The remaining notes are on the crystal's structure and ground state.", "r²SCAN+U can choose the wrong magnetic order, or give one to a crystal that really has none.", "With a U, an order of the d orbitals can distort a crystal far more than it really does."], "caution": "The crystal's structure or ground state is in some doubt; see the notes after the results.", "values": {"filled_shells": {"Ba 5p": {"electrons_per_atom": 5.9, "centre_eV": -10.52, "lower_mark_eV": -10.9, "upper_mark_eV": -8.6}, "Cr 3d": {"electrons_per_atom": 4.0, "centre_eV": -3.07, "lower_mark_eV": -4.6, "upper_mark_eV": -0.3}, "Zr 4d": {"electrons_per_atom": 1.9, "centre_eV": -3.39, "lower_mark_eV": -6.1, "upper_mark_eV": -1.7}, "O 2p": {"electrons_per_atom": 5.1, "centre_eV": -2.45, "lower_mark_eV": -4.5, "upper_mark_eV": -0.8}}, "shares_within_0.3_eV_of_the_valence_band_top_percent": {"O 2p": 56, "Cr 3d": 37, "Ba 5d": 3, "Zr 4d": 1, "the rest": 3}, "shares_within_0.3_eV_of_the_conduction_band_bottom_percent": {"Cr 3d": 60, "O 2p": 32, "Ba 5d": 3, "Zr 4d": 1, "the rest": 3}, "shares_of_the_highest_filled_state_percent": {"O 2p": 56, "Cr 3d": 37, "Ba 5d": 2, "the rest": 4}, "shares_of_the_lowest_empty_state_percent": {"Cr 3d": 63, "O 2p": 28, "Ba 5d": 4, "Zr 4d": 1, "the rest": 3}}, "structure": {"cell": {"a": 9.778, "b": 5.708, "c": 6.96, "beta": 90.84}, "sites": [["Ba", "2a", 0, 0, 0], ["Ba", "4c", 0.1672, 0.4998, 0.6738], ["Cr", "4c", 0.1652, 0.4937, 0.1616], ["Zr", "2b", 0, 0.9998, 0.5], ["O", "2a", 0, 0.5063, 0], ["O", "4c", 0.0844, 0.2565, 0.3252], ["O", "4c", 0.0855, 0.7391, 0.3239], ["O", "4c", 0.177, 0.0025, 0.676], ["O", "4c", 0.2454, 0.2657, 0.0071]], "relaxed_in": "r²SCAN+U (U = 1 eV on Cr)", "starting_structure": "a calculated one from the Alexandria database"}, "ground_state": {"method": "r²SCAN+U", "program": "our DFT code", "energy_above_hull_meV_per_atom": 67, "magnetic_order": "antiferromagnetic"}, "notes_on_the_results": {"notes": ["The highest energy at which Ba 5p holds most of the states is −10.11 eV, and the next band begins 4.75 eV above that.", "The remaining notes are on the crystal's structure and ground state.", "The crystal's relaxation began in space group P-3m1 with 15 atoms in the primitive cell, and didn't keep that symmetry.", "The electrons with a U may settle in several states, and this is the lowest that a search found in this cell.", "In our tests on oxides of tetravalent or pentavalent Cr, so narrow a gap in r²SCAN with a U was typically a quarter of HSE06's. So it may be several times too narrow, though the only one that we could set against measurement was too wide."]}, "run_times": {"this_property": ["Our DFT code, r²SCAN+U single point with density of states, 2 runs (30 atoms, 6×6×6 k-mesh, 11×11×11 k-mesh for the density of states, spin-polarised): 6.8 to 7.6 min each on 16 vCPUs (AMD EPYC).", "Of these, the runs added for the analysis of the shells (methods run: r²SCAN+U) used 2.0 vCPU-hours.", "Of these, the runs added for the analysis of the band edges (methods run: r²SCAN+U) used 1.8 vCPU-hours.", "A calculation may also rest on runs that weren't added for it."]}}